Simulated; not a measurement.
{"formula": "PdF4", "space_group": "Fdd2", "property": "Seebeck coefficient against doping and temperature", "of": {"carriers": "holes"}, "method": {"name": "Boltzmann equation at a constant relaxation time, on r²SCAN's bands with spin–orbit coupling", "program": "The DFT code and BoltzTraP2 26.3.1"}, "notes": ["Each mass is that of one parabolic band with as many holes and the same conductivity or Seebeck coefficient. Those are of the holes alone, and count the undoped crystal's own among them.", "The values without an axis are for grains of all orientations side by side.", "While one sign of carrier conducts, the coefficient depends on how the relaxation time changes with energy, and not on its length. The second set of values has scattering in proportion to the density of states, which in doped crystals missed measurements by more, nearly always falling short, and sometimes had the wrong sign.", "Doping only moves the Fermi level in the static crystal's bands, which is crude at 10²¹ per cm³. Phonon drag and polarons are left out, and whether the crystal can be so doped or so heated isn't calculated.", "The remaining notes are on the crystal's structure and ground state.", "In our tests on compounds of Rh, Ir, Pd, Pt or Au with oxygen or a halogen, the gap in r²SCAN was typically 30 to 50% narrower than HSE06's, which may itself be too wide."], "caution": "Some of these results are doubtful; see the notes after them.", "values": {"net_doping_per_cm3": [1e+18, 1e+19, 1e+20, 1e+21], "seebeck_coefficient_microvolt_per_K": {"300 K": [778, 580, 383, 196], "600 K": [848, 650, 452, 255], "900 K": [184, 653, 483, 285]}, "seebeck_coefficient_with_scattering_by_density_of_states_microvolt_per_K": {"300 K": [716, 518, 321, 142], "600 K": [822, 624, 427, 236], "900 K": [156, 638, 469, 273]}, "seebeck_coefficient_by_axis_microvolt_per_K": {"a": {"300 K": [765, 567, 370, 182], "600 K": [847, 649, 451, 256], "900 K": [64, 659, 499, 303]}, "b": {"300 K": [788, 590, 393, 206], "600 K": [854, 655, 457, 259], "900 K": [261, 658, 483, 284]}, "c": {"300 K": [774, 575, 378, 193], "600 K": [839, 641, 443, 245], "900 K": [183, 636, 465, 265]}}, "conductivity_over_relaxation_time_1e18_per_ohm_m_s": {"300 K": [0.0029, 0.029, 0.29, 2.8], "600 K": [0.0023, 0.023, 0.23, 2.2], "900 K": [0.0051, 0.02, 0.19, 1.9]}, "conductivity_over_relaxation_time_by_axis_1e18_per_ohm_m_s": {"a": {"300 K": [0.0024, 0.024, 0.24, 2.2], "600 K": [0.0018, 0.018, 0.17, 1.7], "900 K": [0.0045, 0.016, 0.15, 1.5]}, "b": {"300 K": [0.0041, 0.041, 0.41, 4.0], "600 K": [0.0034, 0.034, 0.34, 3.3], "900 K": [0.0071, 0.029, 0.29, 2.8]}, "c": {"300 K": [0.0024, 0.024, 0.23, 2.2], "600 K": [0.0018, 0.018, 0.18, 1.7], "900 K": [0.0037, 0.014, 0.14, 1.3]}}, "undoped_seebeck_coefficient_microvolt_per_K": {"600 K": -235, "900 K": -168}, "undoped_seebeck_coefficient_with_scattering_by_density_of_states_microvolt_per_K": {"600 K": -173, "900 K": -199}, "undoped_seebeck_coefficient_by_axis_microvolt_per_K": {"a": {"600 K": -404, "900 K": -289}, "b": {"600 K": -114, "900 K": -87}, "c": {"600 K": -245, "900 K": -161}}, "undoped_conductivity_over_relaxation_time_1e18_per_ohm_m_s": {"600 K": 5.5e-05, "900 K": 0.0051}, "undoped_conductivity_over_relaxation_time_by_axis_1e18_per_ohm_m_s": {"a": {"600 K": 5e-05, "900 K": 0.0048}, "b": {"600 K": 7.3e-05, "900 K": 0.0067}, "c": {"600 K": 4.3e-05, "900 K": 0.0036}}, "undoped_carriers_of_each_sign_per_cm3": {"600 K": 9700000000000000.0, "900 K": 1e+18}, "fermi_level_below_the_valence_band_top_eV": {"300 K": [-0.17, -0.11, -0.05, 0.02], "600 K": [-0.4, -0.28, -0.16, -0.04], "900 K": [-0.61, -0.47, -0.29, -0.1]}, "conductivity_mass_in_electron_masses": {"300 K": [9.6, 9.6, 9.6, 10], "600 K": [12, 12, 12, 13], "900 K": [15, 15, 15, 15]}, "seebeck_mass_in_electron_masses": {"300 K": [9.1, 9.1, 9.1, 9.3], "600 K": [7.8, 7.8, 7.8, 7.6], "900 K": [6.6, 6.6, 6.6, 6.5]}, "highest_power_factor_over_relaxation_time_1e10_W_per_m_K2_s": {"300 K": 11, "600 K": 14, "900 K": 15}, "doping_at_that_power_factor_per_cm3": {"300 K": 1e+21, "600 K": 1e+21, "900 K": 1e+21}, "seebeck_coefficient_at_that_power_factor_microvolt_per_K": {"300 K": 196, "600 K": 255, "900 K": 285}, "gap_of_these_bands_eV": 1.29}, "structure": {"cell": {"a": 9.16, "b": 9.426, "c": 5.794}, "sites": [["Pd", "8a", 0, 0, 0], ["F", "16b", 0.1132, 0.0895, 0.7807], ["F", "16b", 0.1144, 0.0915, 0.2589]], "relaxed_in": "r²SCAN", "starting_structure": "a measured one from the Crystallography Open Database"}, "ground_state": {"method": "r²SCAN", "program": "dft", "energy_above_hull_meV_per_atom": 0, "magnetic_order": "none"}, "notes_on_the_results": {"notes": ["The undoped crystal's own electrons and holes change the coefficient by 10 μV/K or more up to 10¹⁹ per cm³ at 900 K, and the second set's often at heavier doping and lower temperature too. Those values hang on the gap, and on giving electrons and holes the same relaxation time. r²SCAN usually makes a gap too narrow. HSE06 gives these bands a gap of 2.97 eV.", "The holes are so heavy that they may hop rather than move in bands, which the calculation assumes.", "The bands have a gap of 1.29 eV, against a gap of 1.29 eV without spin–orbit coupling.", "Within 0.3 eV of their top, the valence bands have maxima at Γ (one valley), at the zone-boundary point k = (1, 0, 0) (one valley, 0.14 eV lower) and at a point near k = (0, 1, 0.14) (2 valleys, with one spin, 0.23 eV lower). Here k is in the reciprocal axes of the conventional cell. Valleys with a barrier of under 15 meV between them count as one. Where the coupling parts the spins, a valley that is named for a point may lie beside it. Where two bands cross, the interpolation can make the crossing look like a valley.", "The sums count the calculated bands' states within 1.2 eV of the band edges, with BoltzTraP2's limit on the Fermi function's argument (fd._FD_XMAX) set to 60. For the second set, our script finds the mean squared velocity at each energy in bins of 0.005 meV, on up to eight randomly shifted k-meshes.", "BoltzTraP2 interpolated the bands from 136 k-points that symmetry leaves distinct, and misses further points near the edges by about 1 meV. As a check, the sums were repeated with those further points in the interpolation, with other random shifts. That changes the given tables of Seebeck coefficients and conductivities by 3% or less, with a coefficient's size taken as at least 86 μV/K and at most 500.", "The undoped values hang on the gap, and the coefficient above all on the assumption that electrons and holes have the same relaxation time. At 600 K they hold only for a perfect crystal, since a real one's defects can outnumber so few carriers. At 300 K so few carriers cross the gap that they aren't given.", "The highest power factor is sought among the dopings of 10¹⁷ to 10²¹ per cm³ that give the coefficient the carriers' own sign, and leave the Fermi level within 0.5 eV of the gap. At 300, 600 and 900 K it is still rising at one of those limits."], "on_the_method": {"known_error": "In our only tests with gaps over 1 eV in r²SCAN, on three oxides and TiCoSb, whose gaps reach 2.2 eV, it fell short of all 14 measured coefficients, typically by a third."}}, "run_times": {"this_property": ["r²SCAN+SOC single point with band energies, 2 runs (10 atoms, 72 k-points): 21 s (bands at 64 k-points) and 26 s (bands at 100 k-points) on 16 vCPUs (AMD EPYC).", "BoltzTraP2, band interpolation and Boltzmann transport, 2 runs (10 atoms, 20 bands): 35 s (164 irreducible k-points) and 38 s (136 irreducible k-points) on 4 vCPUs (AMD EPYC).", "BoltzTraP2, band interpolation and search for valleys (10 atoms, 20 bands, 136 irreducible k-points): 4 s on 4 vCPUs (AMD EPYC).", "Together these used 18 vCPU-minutes."]}}